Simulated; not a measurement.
{"formula": "PtCuGa4", "space_group": "P4/mmm", "property": "relaxed structure and formation energy", "method": {"name": "r²SCAN", "program": "dft", "known_error": "On alloys and other crystals with few anions or none in our tests, it missed measured formation enthalpies by 0.05 eV per atom and volumes by 1.5% on average. Its competing phases and elements may have used one too. Put on one zero, their energies agreed within 0.13 meV per atom in nine of ten, but about one magnetic run in fifty ended in another state."}, "notes": ["A learned potential took the relaxation's first steps, and DFT finished it. No distortion of lower symmetry was looked for, except any that an order of spins or orbitals brings, so the crystal may be unstable against one.", "The values with spin–orbit coupling rest on a further run, with no atom moved. All the others leave it out.", "The hull is built from a list of measured and predicted phases of these elements, in the same method. Most of those were relaxed by a learned potential and then loosely by DFT, which in a few left the potential's cell as it was.", "In our tests the cohesive energies of 22 transition metals missed by 0.4 eV per atom on average, and a compound carries its elements' errors in proportion.", "The states at the Fermi level are averaged over about 0.1 eV.", "The formation energy is relative to fcc Pt, fcc Cu and α-Ga.", "Our list of phases has no other structure of this formula, so none was compared."], "structure": {"cell": {"a": 4.153, "c": 5.811}, "sites": [["Pt", "1a", 0, 0, 0], ["Cu", "1d", 0.5, 0.5, 0.5], ["Ga", "4i", 0, 0.5, 0.2583]], "relaxed_in": "r²SCAN", "before_relaxation": {"source": "a calculated one from the Alexandria database", "space_group": "P4/mmm", "cell": {"a": 4.206, "c": 5.903}, "sites": [["Pt", "1a", 0, 0, 0], ["Cu", "1d", 0.5, 0.5, 0.5], ["Ga", "4i", 0, 0.5, 0.2583]]}}, "values": {"formation_energy_eV_per_atom": -0.366, "energy_above_hull_meV_per_atom": 0, "cohesive_energy_eV_per_atom": 3.85, "band_gap_eV": 0.0, "states_at_fermi_level_per_eV_per_atom": 0.33, "unenhanced_sommerfeld_coefficient_mJ_per_K2_per_mol_of_atoms": 0.78, "density_g_per_cm3": 8.9, "volume_Å3_per_atom": 16.71, "magnetic_order": "none", "formation_energy_with_spin_orbit_eV_per_atom": -0.36, "band_gap_with_spin_orbit_eV": 0.0, "states_at_fermi_level_with_spin_orbit_per_eV_per_atom": 0.33, "dimensions_of_bonding": 3, "is_polar": false, "nearest_neighbours_Å": {"Cu–Ga": 2.51, "Pt–Ga": 2.56}, "neighbours": {"Pt": "8 Ga at 2.56 Å [cube]", "Cu": "8 Ga at 2.51 Å [cube]", "Ga": "2 Cu at 2.51 Å, 2 Pt at 2.56 Å and 6 Ga (1 at 2.81, 4 at 2.94 and 1 at 3.00 Å)"}, "lowest_mixture_of_other_formulas": [{"formula": "CuGa2", "space_group": "Fm-3m", "share_of_atoms": 0.5, "formation_energy_eV_per_atom": -0.099, "structure_is_by_analogy": true}, {"formula": "PtGa2", "space_group": "Fm-3m", "share_of_atoms": 0.5, "formation_energy_eV_per_atom": -0.63, "structure_is_from": "the Materials Project"}], "energy_above_that_mixture_meV_per_atom": -1}, "notes_on_the_results": {"notes": ["The CuGa₂ in the mixture lies 21 meV per atom below a measured form, which is in space group P4/mmm (COD 1524302).", "The relaxed crystal is itself among the listed phases, one from Alexandria.", "No lower state came from starting with parallel spins."]}, "run_times": {"relaxation_and_ground_state": ["The learned potential PET-MAD, first guess at the structure, which DFT may not use (6 atoms): 9 s on 4 vCPUs (AMD EPYC).", "r²SCAN single point, 5 runs (6 atoms): from 8 s (96 k-points, spin-polarised) to 12 s (864 k-points) on 4 vCPUs (AMD EPYC), summing to 50 s.", "r²SCAN relaxation (6 atoms, 392 k-points, 5 steps): 14 s on 4 vCPUs (AMD EPYC).", "r²SCAN single point with band energies (6 atoms, 490 k-points, bands at 207 k-points): 16 s on 4 vCPUs (AMD EPYC).", "r²SCAN single point with density of states (6 atoms, 245 k-points, 1,960-point k-mesh for the density of states): 11 s on 4 vCPUs (AMD EPYC).", "r²SCAN+SOC single point with density of states (6 atoms, 245 k-points, 1,960-point k-mesh for the density of states): 15 s on 16 vCPUs (AMD EPYC).", "Together these used 11 vCPU-minutes."]}}